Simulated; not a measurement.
{"formula": "YCoSb2", "space_group": "P4/nmm", "property": "electric field gradients and quadrupole couplings", "method": {"name": "r²SCAN", "program": "dft", "known_error": "In our tests on 74 crystals, none a known magnet or with a U, 83 quadrupole couplings lay typically 10% from the measured ones, but small ones can be far off, and in four salts with nearly degenerate d orbitals Fe's Mössbauer splittings were mostly 1.6 to 3 times too large."}, "notes": ["The gradients are for atoms at rest. Vzz is the tensor's principal value of largest size. A coupling is the size of eQVzz/h, for the isotope's tabulated quadrupole moment Q (Stone, IAEA, INDC(NDS)-0833, 2021). A site's number counts its element's sites in the structure's order.", "Spin–orbit coupling is left out, which can move the gradients at and beside Sb. In our tests it moved some heavy elements' by next to nothing, and Bi's in Bi₂Se₃ by over half.", "The remaining notes are on the crystal's structure and ground state.", "r²SCAN puts the magnetic metals Cr, Fe and Co too low in energy beside many of their compounds, so one that has been made can seem unstable, most of all where that element is among its competing phases.", "r²SCAN can give a metal moments that are too large, or that the real one lacks, and can choose the wrong order."], "caution": "Some of these results are doubtful; see the notes after them.", "values": {"sites": {"Y": {"Vzz_1e21_V_per_m2": -2.18, "asymmetry": 0.16}, "Co": {"Vzz_1e21_V_per_m2": -2.45, "asymmetry": 0.65, "isotope": "59Co", "quadrupole_coupling_size_MHz": 24.9, "highest_NQR_line_MHz": 5.1}, "Sb1": {"Vzz_1e21_V_per_m2": -32.8, "asymmetry": 0.01, "Vzz_axis": "along c", "isotope": "121Sb", "quadrupole_coupling_size_MHz": 430, "highest_NQR_line_MHz": 129}, "Sb2": {"Vzz_1e21_V_per_m2": 4.87, "asymmetry": 0.59, "Vzz_axis": "along c", "isotope": "121Sb", "quadrupole_coupling_size_MHz": 64.0, "highest_NQR_line_MHz": 18.1}}}, "structure": {"origin_choice": 2, "cell": {"a": 4.337, "c": 9.475}, "sites": [["Y", "2c", 0.25, 0.25, 0.2379], ["Co", "2a", 0.75, 0.25, 0], ["Sb", "2b", 0.75, 0.25, 0.5], ["Sb", "2c", 0.25, 0.25, 0.8608]], "relaxed_in": "r²SCAN", "starting_structure": "a calculated one from the Alexandria database"}, "ground_state": {"method": "r²SCAN", "program": "dft", "energy_above_hull_meV_per_atom": 110, "magnetic_order": "antiferromagnetic"}, "notes_on_the_results": {"notes": ["By Löwdin's projections, Sb1's p orbital along the axis of Vzz holds 1.38 electrons, and the two across it 1.02 each on average; Sb2's p orbital along the axis of Vzz holds 1.24 electrons, and the two across it 1.27 each on average. These counts move charge from anions to cations, so they compare only between sites with like neighbours, and to about 0.03 electron. In our tests such counts followed large changes of a gradient, but not always those of about 10%.", "At Y and Co, a coarser mesh of k-points may change the gradient by up to a quarter, or by 0.04 × 10²¹ V/m² where it is small.", "The gradients are those of the magnetic state, whose order, uneven filling of the orbitals or slight distortion can give a site a gradient or an asymmetry that the structure's symmetry forbids. Where it makes a site's atoms differ, the largest is given. Vzz runs from +3.78 to +4.87 at Sb2 and from −2.18 to −1.97 at Y. An NQR line leaves out the hyperfine field of that order, which would split it.", "The remaining notes are on the crystal's structure and ground state.", "In its magnetic order, a distortion shifts atoms by up to 0.03 Å, which is averaged out in the structure that is given."]}, "run_times": {"this_property": ["r²SCAN single point with electric field gradients, 2 runs (32 atoms, spin-polarised): 80 s (105 k-points) and 2.5 min (144 k-points) on 16 vCPUs (Intel Xeon).", "r²SCAN single point (32 atoms, 128 k-points, spin-polarised): 3.1 min on 16 vCPUs (Intel Xeon).", "Together these used 1.9 vCPU-hours."]}}